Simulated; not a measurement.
{"formula": "Li6CoBr8", "space_group": "Fm-3m", "property": "magnetic ground state among collinear orders", "method": {"name": "r²SCAN+U (U = 2.3 eV on Co)", "program": "dft", "known_error": "On oxides and halides with a U in our tests, it told rightly whether a magnet has a net moment or is an antiferromagnet in 158 of 184, missed measured ordered moments by 0.3 μB on average, and gave an order to 10 of 11 that really have none. Its competing phases and elements may have used any of our builds. Put on one zero, their energies agreed within 0.13 meV per atom in nine of ten, but about one magnetic run in fifty ended in another state."}, "notes": ["The moments are spins alone, and a site's is that within a sphere whose radius is about 0.4 of its atom's shortest bond.", "A label such as Br2 counts that element's sites, in the structure's order.", "In our tests on five chlorides and bromides, the gap in r²SCAN with a U was up to 1.5 eV too narrow."], "caution": "Some of these results are doubtful; see the notes after them.", "values": {"magnetic_order": "antiferromagnetic", "kind_of_order_is_decided_in_this_method": true, "net_moment_μB_per_formula_unit": 0.0, "site_moments_μB": {"Co": [2.68, -2.68], "Br2": [0.03, -0.03]}, "list_of_orders": [{"order": "the ground state's order (spins opposed in 2/3 of the Co–Co pairs at 7.73 Å)", "energy_meV_per_magnetic_atom": -2.0}, {"order": "spins opposed in half of the Co–Co pairs at 7.73 Å", "energy_meV_per_magnetic_atom": -1.5}, {"order": "parallel spins", "energy_meV_per_magnetic_atom": 0}, {"order": "no moments", "energy_meV_per_magnetic_atom": 2376}]}, "structure": {"cell": {"a": 10.934}, "sites": [["Li", "24d", 0, 0.25, 0.25], ["Co", "4a", 0, 0, 0], ["Br", "8c", 0.25, 0.25, 0.25], ["Br", "24e", 0.24, 0, 0]], "relaxed_in": "r²SCAN+U (U = 2.3 eV on Co)", "starting_structure": "a calculated one, made by putting other elements into a structure from the Materials Project or the Crystallography Open Database and relaxing it with the learned potential PET-OMat"}, "ground_state": {"method": "r²SCAN+U", "program": "dft", "energy_above_hull_meV_per_atom": 7}, "notes_on_the_results": {"notes": ["By their coarse meshes of k-points, the list's energies can be several meV off.", "Spins are opposed in 2/3 of the Co–Co pairs at 7.72 Å and in 2/3 at 7.74 Å. The spins form alternating (001) layers, 5.5 Å apart. In the usual cubic axes of the undistorted crystal, they are (100) layers. With its spins parallel, the net moment is 3.00 μB per formula unit, which counts the spin outside the spheres too. The spins lie 7.7 Å or more apart and hardly couple, so they would be paramagnetic at all but the lowest temperatures.", "This is the lowest state found from four collinear starts. The list's distances and energies, per Co, are from rougher runs with fewer k-points, on the structure relaxed from parallel spins. With the full k-points, and relaxed only where that promised a gain, this state lies 2.0 meV per Co below parallel spins. Relaxing this order promised next to no gain, so its structure is the one to which the parallel start relaxed. In the list, the state at +2376 is a metal.", "The electrons with a U may settle in several states, and this is the lowest that a search found in this cell. The orbitals with a U have less symmetry than the starting structure, and the atoms were free to follow. A run that starts from free atoms' orbitals, with high parallel spins, ends instead in a metal. That lies 80 meV per atom above the lowest state that a search of the orbitals finds, with both on a starting guess that a learned potential had relaxed and DFT hadn't."]}}